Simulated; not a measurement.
{"formula": "Ba6NiPd", "space_group": "P-31c", "property": "a calculation that gave no result", "of": {"calculation": "the spins' linear response", "settings": {"transition": "Curie", "functional": "r2SCAN"}}, "method": {"name": "the spins' linear response, for the crystal as relaxed in r²SCAN", "program": "dft"}, "notes": ["The remaining notes are on the crystal's structure and ground state.", "r²SCAN can give a metal moments that are too large, or that the real one lacks, and can choose the wrong order."], "structure": {"cell": {"a": 7.812, "c": 14.953}, "sites": [["Ba", "12i", 0.0099, 0.3306, 0.1229], ["Ni", "2b", 0, 0, 0], ["Pd", "2c", "1/3", "2/3", 0.25]], "relaxed_in": "r²SCAN", "starting_structure": "a calculated one from the Alexandria database"}, "ground_state": {"method": "r²SCAN", "program": "dft", "energy_above_hull_meV_per_atom": 38, "magnetic_order": "ferromagnetic"}, "notes_on_the_results": {"notes": ["The calculation in r²SCAN gave no ordering temperature. The response couldn't be completed, as happens where a moment dies on the finer mesh or the state is unstable, so there are no values."]}, "run_times": {"this_calculation": ["r²SCAN single point (16 atoms, 32 k-points, spin-polarised, light settings): 71 s on 4 vCPUs (AMD EPYC).", "r²SCAN single point with exchange couplings, stopped by an error (16 atoms, 196 k-points, spin-polarised): 11 min on 16 vCPUs (AMD EPYC).", "Together these used 3.1 vCPU-hours."]}}